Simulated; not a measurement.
{"formula": "Sc2Rh5B2Sb", "space_group": "P4/mbm", "property": "Bader charges", "method": {"name": "r²SCAN, with Bader's analysis of the density", "program": "our DFT code", "known_error": "In our tests on over 100 crystals, our DFT code's and VASP's mean charges of an element differed by 0.01 e in the median, and by about 0.3 e at most, in perchlorates, where our DFT code's match a calculation with all the electrons."}, "notes": ["Sites are numbered by element in the order of the structure's list, and are given only where an element's atoms differ by 0.05 e or more.", "A Bader charge is not an oxidation state: in a salt it's usually smaller, and in an alloy it also counts how the atoms share the space.", "Our own script averages the atoms' charges, and gives any maximum of the density on a bond between two like atoms of a non-metal or metalloid to those atoms.", "Electrons between the atoms, as in an electride, count as an atom's unless the density has a maximum there.", "The values leave out spin–orbit coupling."], "structure": {"cell": {"a": 9.246, "c": 3.243}, "sites": [["Sc", "4g", 0.1738, 0.6738, 0], ["Rh", "2c", 0, 0.5, 0.5], ["Rh", "8j", 0.0724, 0.2217, 0.5], ["B", "4g", 0.3784, 0.8784, 0], ["Sb", "2a", 0, 0, 0]], "relaxed_in": "r²SCAN", "starting_structure": "a calculated one from the Alexandria database"}, "values": {"mean_charges_e": {"Sc": 1.67, "Rh": -0.65, "B": -0.18, "Sb": 0.29}, "charges_of_unlike_sites_e": {"Rh1": -0.57, "Rh2": -0.68}, "mean_basin_volumes_Å3": {"Sc": 10.0, "Rh": 17.0, "B": 8.1, "Sb": 17.6}}, "ground_state": {"method": "r²SCAN", "program": "our DFT code", "energy_above_hull_meV_per_atom": 0, "magnetic_order": "none"}, "run_times": {"this_property": ["Our DFT code, r²SCAN single point with Bader charges (20 atoms, 324 k-points): 26 s on 16 vCPUs (Intel Xeon)."]}}